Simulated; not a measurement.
{"series": "Wet etching by H₂O₂, as an oxidant, with 3 further water molecules: Ge–SiH₃, with H or OH on the centre", "what_changes": "the number of OH groups on the centre", "about": "These values are gathered from the members' own records, and the series may have further members that aren't given here. A pair of members is compared in the methods that have both. The methods disagree on it if two put it in opposite orders, each by more than any stated margin, and it's otherwise too close to tell if one is within that margin. Signs are counted likewise. A percentage is null where the mean size is within the margin. Agreement between methods doesn't show that they're right.", "quantities": [{"quantity": "the free-energy barrier at 25 °C, in kJ/mol, as the largest rise from the separate reactants, their complex or an intermediate", "methods_and_checks": ["Each cluster is a free molecule, whose name gives the bond that breaks after a dash, or as atoms 1 and 2 of its SMILES, and one step's rate isn't a film's etch rate. The functionals' values are def2-TZVPD single points by PySCF 2.15.1, in SMD water unless another continuum is named, on B3LYP-D4's structures, which a learned potential proposed, and with B3LYP-D4's vibrations. Any CCSD(T) is Psi4 1.11's DLPNO, with MP2's correction to the basis limit and ωB97M-V's solvation. The separate reactants are the cluster alone, and the etchant with its waters, each at 1 mol/L but for water, which is pure. Every method's barrier is along the path whose top is the lowest found by ωB97M-V, though it may start from a minimum beside that path, and every method's highest free energy is on that same path, which needn't be the lowest by the other methods. These calculations missed their check against measurements. ωB97M-V's barriers are 13 kJ/mol (17%) off on average for molecules in water, and order 49 of 53 clearly different pairs rightly, but its differences are about as far off as the measured ones are large. Against films' etch rates it's 27 kJ/mol (30%) off for Si, Ge and their compounds, and 44 (54%) too low for metals' oxides. It orders only 24 of 35 clear pairs of films rightly, and wrongly makes nitride faster than silica in dilute HF, and Ge slower than Si in H₂O₂.", "In our oxidations by peroxides, ωB97M-V is on average 14 kJ/mol (about 12% of the barrier) above CCSD(T) at 100 highest saddles whose O–O is over 1.7 Å, by up to 49, but on average level with it at 292 shorter ones. So a barrier with a long O–O is probably too high, and its choice between two mechanisms with unlike O–O lengths is unreliable.", "The products' complex is the lowest oxidised form that was found, which may lie further steps beyond the last saddle."], "members": [{"member": "GeH₃–SiH₃", "note": "Oxidation in several steps.", "ωB97M-V": 137.8, "PBE0-D3(BJ)": 121.7, "r²SCAN-D4": 89.3, "LC-ωPBE-D3(BJ)": 157.1, "CCSD(T)": 142.2, "ωB97M-V in C-PCM": 141.8}, {"member": "GeH₂(OH)–SiH₃", "note": "Oxidation in several steps.", "ωB97M-V": 95.7, "PBE0-D3(BJ)": 88.1, "r²SCAN-D4": 64.9, "LC-ωPBE-D3(BJ)": 125.0, "ωB97M-V in C-PCM": 89.0}, {"member": "GeH(OH)₂–SiH₃", "note": "Oxidation in several steps.", "ωB97M-V": 80.6, "PBE0-D3(BJ)": 76.1, "r²SCAN-D4": 65.3, "LC-ωPBE-D3(BJ)": 118.9, "ωB97M-V in C-PCM": 76.5}, {"member": "Ge(OH)₃–SiH₃", "note": "Oxidation in several steps.", "ωB97M-V": 97.3, "PBE0-D3(BJ)": 77.7, "r²SCAN-D4": 59.6, "LC-ωPBE-D3(BJ)": 118.6, "ωB97M-V in C-PCM": 103.7}], "agreement": {"margin": 4.0, "all methods": {"on_each_member's_sign": {"agree": 4, "disagree": 0}, "on_each_pair's_order": {"agree": 3, "disagree": 2, "too_close_to_tell": 1}}, "PBE0-D3(BJ) against ωB97M-V": {"on_each_member's_sign": {"agree": 4, "disagree": 0}, "on_each_pair's_order": {"agree": 4, "disagree": 0, "too_close_to_tell": 2}, "mean_difference": -12.0, "mean_absolute_difference_as_percent_of_the_mean_size": 11.6, "mean_absolute_difference_in_changes_between_members_as_percent_of_their_mean_size": 31.1}, "r²SCAN-D4 against ωB97M-V": {"on_each_member's_sign": {"agree": 4, "disagree": 0}, "on_each_pair's_order": {"agree": 3, "disagree": 1, "too_close_to_tell": 2}, "mean_difference": -33.1, "mean_absolute_difference_as_percent_of_the_mean_size": 32.2, "mean_absolute_difference_in_changes_between_members_as_percent_of_their_mean_size": 61.5}, "LC-ωPBE-D3(BJ) against ωB97M-V": {"on_each_member's_sign": {"agree": 4, "disagree": 0}, "on_each_pair's_order": {"agree": 4, "disagree": 0, "too_close_to_tell": 2}, "mean_difference": 27.0, "mean_absolute_difference_as_percent_of_the_mean_size": 26.3, "mean_absolute_difference_in_changes_between_members_as_percent_of_their_mean_size": 37.5}, "ωB97M-V in C-PCM against ωB97M-V": {"on_each_member's_sign": {"agree": 4, "disagree": 0}, "on_each_pair's_order": {"agree": 5, "disagree": 0, "too_close_to_tell": 1}, "mean_difference": -0.1, "mean_absolute_difference_as_percent_of_the_mean_size": 5.2, "mean_absolute_difference_in_changes_between_members_as_percent_of_their_mean_size": 27.4}}}, {"quantity": "the path's highest free energy above the separate reactants at 25 °C, in kJ/mol", "methods_and_checks": ["Each cluster is a free molecule, whose name gives the bond that breaks after a dash, or as atoms 1 and 2 of its SMILES, and one step's rate isn't a film's etch rate. The functionals' values are def2-TZVPD single points by PySCF 2.15.1, in SMD water unless another continuum is named, on B3LYP-D4's structures, which a learned potential proposed, and with B3LYP-D4's vibrations. Any CCSD(T) is Psi4 1.11's DLPNO, with MP2's correction to the basis limit and ωB97M-V's solvation. The separate reactants are the cluster alone, and the etchant with its waters, each at 1 mol/L but for water, which is pure. Every method's barrier is along the path whose top is the lowest found by ωB97M-V, though it may start from a minimum beside that path, and every method's highest free energy is on that same path, which needn't be the lowest by the other methods. These calculations missed their check against measurements. ωB97M-V's barriers are 13 kJ/mol (17%) off on average for molecules in water, and order 49 of 53 clearly different pairs rightly, but its differences are about as far off as the measured ones are large. Against films' etch rates it's 27 kJ/mol (30%) off for Si, Ge and their compounds, and 44 (54%) too low for metals' oxides. It orders only 24 of 35 clear pairs of films rightly, and wrongly makes nitride faster than silica in dilute HF, and Ge slower than Si in H₂O₂.", "In our oxidations by peroxides, ωB97M-V is on average 14 kJ/mol (about 12% of the barrier) above CCSD(T) at 100 highest saddles whose O–O is over 1.7 Å, by up to 49, but on average level with it at 292 shorter ones. So a barrier with a long O–O is probably too high, and its choice between two mechanisms with unlike O–O lengths is unreliable.", "The products' complex is the lowest oxidised form that was found, which may lie further steps beyond the last saddle."], "members": [{"member": "GeH₃–SiH₃", "ωB97M-V": 137.8, "PBE0-D3(BJ)": 121.7, "r²SCAN-D4": 89.3, "LC-ωPBE-D3(BJ)": 157.1, "CCSD(T)": 142.2, "ωB97M-V in C-PCM": 141.8}, {"member": "GeH₂(OH)–SiH₃", "ωB97M-V": 95.7, "PBE0-D3(BJ)": 88.1, "r²SCAN-D4": 64.9, "LC-ωPBE-D3(BJ)": 125.0, "ωB97M-V in C-PCM": 89.0}, {"member": "GeH(OH)₂–SiH₃", "ωB97M-V": 80.6, "PBE0-D3(BJ)": 76.1, "r²SCAN-D4": 65.3, "LC-ωPBE-D3(BJ)": 118.9, "ωB97M-V in C-PCM": 76.5}, {"member": "Ge(OH)₃–SiH₃", "ωB97M-V": 78.0, "PBE0-D3(BJ)": 73.6, "r²SCAN-D4": 59.6, "LC-ωPBE-D3(BJ)": 118.6, "ωB97M-V in C-PCM": 76.7}], "agreement": {"margin": 4.0, "all methods": {"on_each_member's_sign": {"agree": 4, "disagree": 0}, "on_each_pair's_order": {"agree": 4, "disagree": 0, "too_close_to_tell": 2}}, "PBE0-D3(BJ) against ωB97M-V": {"on_each_member's_sign": {"agree": 4, "disagree": 0}, "on_each_pair's_order": {"agree": 5, "disagree": 0, "too_close_to_tell": 1}, "mean_difference": -8.15, "mean_absolute_difference_as_percent_of_the_mean_size": 8.3, "mean_absolute_difference_in_changes_between_members_as_percent_of_their_mean_size": 19.6}, "r²SCAN-D4 against ωB97M-V": {"on_each_member's_sign": {"agree": 4, "disagree": 0}, "on_each_pair's_order": {"agree": 4, "disagree": 0, "too_close_to_tell": 2}, "mean_difference": -28.2, "mean_absolute_difference_as_percent_of_the_mean_size": 28.8, "mean_absolute_difference_in_changes_between_members_as_percent_of_their_mean_size": 57.6}, "LC-ωPBE-D3(BJ) against ωB97M-V": {"on_each_member's_sign": {"agree": 4, "disagree": 0}, "on_each_pair's_order": {"agree": 5, "disagree": 0, "too_close_to_tell": 1}, "mean_difference": 31.9, "mean_absolute_difference_as_percent_of_the_mean_size": 32.5, "mean_absolute_difference_in_changes_between_members_as_percent_of_their_mean_size": 37.5}, "ωB97M-V in C-PCM against ωB97M-V": {"on_each_member's_sign": {"agree": 4, "disagree": 0}, "on_each_pair's_order": {"agree": 5, "disagree": 0, "too_close_to_tell": 1}, "mean_difference": -2.02, "mean_absolute_difference_as_percent_of_the_mean_size": 4.1, "mean_absolute_difference_in_changes_between_members_as_percent_of_their_mean_size": 17.9}}}, {"quantity": "the free energy of the whole reaction with the neutral reagent, between separate molecules with no explicit water at 25 °C, in kJ/mol", "methods_and_checks": ["Each cluster is a free molecule, whose name gives the bond that breaks after a dash, or as atoms 1 and 2 of its SMILES, and one step's rate isn't a film's etch rate. The functionals' values are def2-TZVPD single points by PySCF 2.15.1, in SMD water unless another continuum is named, on B3LYP-D4's structures, which a learned potential proposed, and with B3LYP-D4's vibrations. Any CCSD(T) is Psi4 1.11's DLPNO, with MP2's correction to the basis limit and ωB97M-V's solvation. The separate reactants are the cluster alone, and the etchant with its waters, each at 1 mol/L but for water, which is pure.", "Against eight measured equilibria, ωB97M-V's net reactions are 28 kJ/mol (109%) too favourable for the four in which HF replaces a borate's OH, and 6 (47%) off on average for the rest."], "members": [{"member": "GeH₃–SiH₃", "ωB97M-V": -427.3, "PBE0-D3(BJ)": -405.8, "r²SCAN-D4": -416.5, "LC-ωPBE-D3(BJ)": -420.4, "CCSD(T)": -434.1, "ωB97M-V in C-PCM": -424.4}, {"member": "GeH₂(OH)–SiH₃", "ωB97M-V": -450.9, "PBE0-D3(BJ)": -429.9, "r²SCAN-D4": -442.4, "LC-ωPBE-D3(BJ)": -444.5, "CCSD(T)": -459.1, "ωB97M-V in C-PCM": -449.1}, {"member": "GeH(OH)₂–SiH₃", "ωB97M-V": -454.6, "PBE0-D3(BJ)": -434.6, "r²SCAN-D4": -447.9, "LC-ωPBE-D3(BJ)": -448.9, "CCSD(T)": -464.0, "ωB97M-V in C-PCM": -454.0}, {"member": "Ge(OH)₃–SiH₃", "ωB97M-V": -444.8, "PBE0-D3(BJ)": -425.0, "r²SCAN-D4": -436.9, "LC-ωPBE-D3(BJ)": -441.3, "CCSD(T)": -454.4, "ωB97M-V in C-PCM": -447.8}], "agreement": {"margin": 4.0, "all methods": {"on_each_member's_sign": {"agree": 4, "disagree": 0}, "on_each_pair's_order": {"agree": 4, "disagree": 0, "too_close_to_tell": 2}}, "PBE0-D3(BJ) against ωB97M-V": {"on_each_member's_sign": {"agree": 4, "disagree": 0}, "on_each_pair's_order": {"agree": 5, "disagree": 0, "too_close_to_tell": 1}, "mean_difference": 20.6, "mean_absolute_difference_as_percent_of_the_mean_size": 4.6, "mean_absolute_difference_in_changes_between_members_as_percent_of_their_mean_size": 6.9}, "r²SCAN-D4 against ωB97M-V": {"on_each_member's_sign": {"agree": 4, "disagree": 0}, "on_each_pair's_order": {"agree": 5, "disagree": 0, "too_close_to_tell": 1}, "mean_difference": 8.48, "mean_absolute_difference_as_percent_of_the_mean_size": 1.9, "mean_absolute_difference_in_changes_between_members_as_percent_of_their_mean_size": 14.7}, "LC-ωPBE-D3(BJ) against ωB97M-V": {"on_each_member's_sign": {"agree": 4, "disagree": 0}, "on_each_pair's_order": {"agree": 4, "disagree": 0, "too_close_to_tell": 2}, "mean_difference": 5.63, "mean_absolute_difference_as_percent_of_the_mean_size": 1.3, "mean_absolute_difference_in_changes_between_members_as_percent_of_their_mean_size": 12.4}, "CCSD(T) against ωB97M-V": {"on_each_member's_sign": {"agree": 4, "disagree": 0}, "on_each_pair's_order": {"agree": 5, "disagree": 0, "too_close_to_tell": 1}, "mean_difference": -8.5, "mean_absolute_difference_as_percent_of_the_mean_size": 1.9, "mean_absolute_difference_in_changes_between_members_as_percent_of_their_mean_size": 10.9}, "ωB97M-V in C-PCM against ωB97M-V": {"on_each_member's_sign": {"agree": 4, "disagree": 0}, "on_each_pair's_order": {"agree": 4, "disagree": 0, "too_close_to_tell": 2}, "mean_difference": 0.575, "mean_absolute_difference_as_percent_of_the_mean_size": 0.5, "mean_absolute_difference_in_changes_between_members_as_percent_of_their_mean_size": 21.5}}}]}